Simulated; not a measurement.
{"series": "Ions by the loss of NtBu from Mo(NtBu)(NH2)ₙ, in the gas", "what_changes": "the number of NH2 ligands, n", "about": "These values are gathered from the members' own records, and the series may have further members that aren't given here. A pair of members is compared in the methods that have both. The methods disagree on it if two put it in opposite orders, each by more than any stated margin, and it's otherwise too close to tell if one is within that margin. Signs are counted likewise. A percentage is null where the mean size is within the margin. Agreement between methods doesn't show that they're right.", "quantities": [{"quantity": "the threshold at 0 K of dissociative attachment, with the electron on what is lost, in eV", "methods_and_checks": ["A threshold is the least energy that an electron has to bring for the parts at rest, with no barrier or resonance calculated, and a negative one means that the step gives out energy. Single points in PySCF, in a triple-zeta basis with diffuse functions (quadruple zeta for CCSD(T)), on ωB97X-D3(BJ) structures, with a shared spin–orbit shift and, unless the value is vertical, zero-point energy. A member may never have been made. Each ion has the lowest form that any start reached. Other isomers weren't searched for, and may lie lower. Thresholds of attachment aren't checked against measurements."], "members": [{"member": "e⁻ + Mo(NtBu) → Mo + NtBu⁻", "note": "The methods disagree on the spin of Mo(NtBu): the quintet is lower in PBE0-D3(BJ) and r²SCAN-D4, by up to 0.35 eV. The relaxed Mo(NtBu) is taken as the triplet in every method. ωB97M-V is 0.37 eV from CCSD(T) for this value, so the main value is unsure. Its own record has more doubts.", "ωB97M-V": 3.05, "PBE0-D3(BJ)": 2.77, "r²SCAN-D4": 2.58, "B2GP-PLYP-D3(BJ)": 3.49, "CCSD(T)": 3.43}, {"member": "e⁻ + Mo(NtBu)(NH2) → Mo(NH2) + NtBu⁻", "note": "ωB97M-V is 0.39 eV from CCSD(T) for this value, so the main value is unsure. Mo(NH2) keeps 1 imaginary mode, of up to 197i cm⁻¹, which pushing the atoms that way didn't remove.", "ωB97M-V": 4.27, "PBE0-D3(BJ)": 4.32, "r²SCAN-D4": 4.28, "B2GP-PLYP-D3(BJ)": 4.77, "CCSD(T)": 4.67}, {"member": "e⁻ + Mo(NtBu)(NH2)2 → Mo(NH2)2 + NtBu⁻", "note": "The methods disagree on the spin of Mo(NtBu)(NH2)2: the triplet is lower in PBE0-D3(BJ) and r²SCAN-D4, by up to 0.17 eV. The relaxed Mo(NtBu)(NH2)2 is taken as the singlet in every method.", "ωB97M-V": 4.17, "PBE0-D3(BJ)": 3.99, "r²SCAN-D4": 4.01, "B2GP-PLYP-D3(BJ)": 4.74}], "agreement": {"margin": 0.05, "all methods": {"on_each_member's_sign": {"agree": 3, "disagree": 0}, "on_each_pair's_order": {"agree": 2, "disagree": 0, "too_close_to_tell": 1}}, "PBE0-D3(BJ) against ωB97M-V": {"on_each_member's_sign": {"agree": 3, "disagree": 0}, "on_each_pair's_order": {"agree": 3, "disagree": 0}, "mean_difference": -0.137, "mean_absolute_difference_as_percent_of_the_mean_size": 4.4, "mean_absolute_difference_in_changes_between_members_as_percent_of_their_mean_size": 27.0}, "r²SCAN-D4 against ωB97M-V": {"on_each_member's_sign": {"agree": 3, "disagree": 0}, "on_each_pair's_order": {"agree": 3, "disagree": 0}, "mean_difference": -0.207, "mean_absolute_difference_as_percent_of_the_mean_size": 5.6, "mean_absolute_difference_in_changes_between_members_as_percent_of_their_mean_size": 39.3}, "B2GP-PLYP-D3(BJ) against ωB97M-V": {"on_each_member's_sign": {"agree": 3, "disagree": 0}, "on_each_pair's_order": {"agree": 2, "disagree": 0, "too_close_to_tell": 1}, "mean_difference": 0.503, "mean_absolute_difference_as_percent_of_the_mean_size": 13.1, "mean_absolute_difference_in_changes_between_members_as_percent_of_their_mean_size": 10.7}, "CCSD(T) against ωB97M-V": {"on_each_member's_sign": {"agree": 2, "disagree": 0}, "on_each_pair's_order": {"agree": 1, "disagree": 0}, "mean_difference": 0.39, "mean_absolute_difference_as_percent_of_the_mean_size": 10.7, "mean_absolute_difference_in_changes_between_members_as_percent_of_their_mean_size": 1.6}}}, {"quantity": "the threshold at 0 K of dissociative ionisation, in eV", "methods_and_checks": ["A threshold is the least energy that an electron has to bring for the parts at rest, with no barrier or resonance calculated, and a negative one means that the step gives out energy. Single points in PySCF, in a triple-zeta basis with diffuse functions (quadruple zeta for CCSD(T)), on ωB97X-D3(BJ) structures, with a shared spin–orbit shift and, unless the value is vertical, zero-point energy. A member may never have been made. Each ion has the lowest form that any start reached. Other isomers weren't searched for, and may lie lower. The check that follows covers only the members that are marked as within it. On 16 measured thresholds of dissociative ionisation (of halomethanes, three hydrides and three carbonyls), ωB97M-V is off by a mean of 0.25 eV (2.1%), which passes the limit of 3% that was set beforehand, as do its trends."], "members": [{"member": "e⁻ + Mo(NtBu) → Mo⁺ + NtBu + 2 e⁻", "note": "The methods disagree on the spin of Mo(NtBu): the quintet is lower in PBE0-D3(BJ) and r²SCAN-D4, by up to 0.35 eV. The relaxed Mo(NtBu) is taken as the triplet in every method. ωB97M-V is 0.59 eV from CCSD(T) for this value, so the main value is unsure. Its own record has more doubts.", "ωB97M-V": 10.25, "PBE0-D3(BJ)": 10.16, "r²SCAN-D4": 10.34, "B2GP-PLYP-D3(BJ)": 10.7, "CCSD(T)": 10.84}, {"member": "e⁻ + Mo(NtBu)(NH2) → Mo(NH2)⁺ + NtBu + 2 e⁻", "note": "ωB97M-V is 0.40 eV from CCSD(T) for this value, so the main value is unsure.", "ωB97M-V": 11.3, "PBE0-D3(BJ)": 11.28, "r²SCAN-D4": 11.35, "B2GP-PLYP-D3(BJ)": 11.74, "CCSD(T)": 11.7}, {"member": "e⁻ + Mo(NtBu)(NH2)2 → Mo(NH2)2⁺ + NtBu + 2 e⁻", "note": "The methods disagree on the spin of Mo(NtBu)(NH2)2: the triplet is lower in PBE0-D3(BJ) and r²SCAN-D4, by up to 0.17 eV. The relaxed Mo(NtBu)(NH2)2 is taken as the singlet in every method.", "ωB97M-V": 11.29, "PBE0-D3(BJ)": 11.01, "r²SCAN-D4": 11.08, "B2GP-PLYP-D3(BJ)": 11.78}], "agreement": {"margin": 0.05, "all methods": {"on_each_member's_sign": {"agree": 3, "disagree": 0}, "on_each_pair's_order": {"agree": 2, "disagree": 0, "too_close_to_tell": 1}}, "PBE0-D3(BJ) against ωB97M-V": {"on_each_member's_sign": {"agree": 3, "disagree": 0}, "on_each_pair's_order": {"agree": 2, "disagree": 0, "too_close_to_tell": 1}, "mean_difference": -0.13, "mean_absolute_difference_as_percent_of_the_mean_size": 1.2, "mean_absolute_difference_in_changes_between_members_as_percent_of_their_mean_size": 24.8}, "r²SCAN-D4 against ωB97M-V": {"on_each_member's_sign": {"agree": 3, "disagree": 0}, "on_each_pair's_order": {"agree": 2, "disagree": 0, "too_close_to_tell": 1}, "mean_difference": -0.0233, "mean_absolute_difference_as_percent_of_the_mean_size": 1.1, "mean_absolute_difference_in_changes_between_members_as_percent_of_their_mean_size": 28.6}, "B2GP-PLYP-D3(BJ) against ωB97M-V": {"on_each_member's_sign": {"agree": 3, "disagree": 0}, "on_each_pair's_order": {"agree": 2, "disagree": 0, "too_close_to_tell": 1}, "mean_difference": 0.46, "mean_absolute_difference_as_percent_of_the_mean_size": 4.2, "mean_absolute_difference_in_changes_between_members_as_percent_of_their_mean_size": 4.8}, "CCSD(T) against ωB97M-V": {"on_each_member's_sign": {"agree": 2, "disagree": 0}, "on_each_pair's_order": {"agree": 1, "disagree": 0}, "mean_difference": 0.495, "mean_absolute_difference_as_percent_of_the_mean_size": 4.6, "mean_absolute_difference_in_changes_between_members_as_percent_of_their_mean_size": 18.1}}}, {"quantity": "the threshold at 0 K of dissociative attachment, with the electron on what remains, in eV", "methods_and_checks": ["A threshold is the least energy that an electron has to bring for the parts at rest, with no barrier or resonance calculated, and a negative one means that the step gives out energy. Single points in PySCF, in a triple-zeta basis with diffuse functions (quadruple zeta for CCSD(T)), on ωB97X-D3(BJ) structures, with a shared spin–orbit shift and, unless the value is vertical, zero-point energy. A member may never have been made. Each ion has the lowest form that any start reached. Other isomers weren't searched for, and may lie lower. Thresholds of attachment aren't checked against measurements."], "members": [{"member": "e⁻ + Mo(NtBu) → Mo⁻ + NtBu", "note": "The methods disagree on the spin of Mo(NtBu): the quintet is lower in PBE0-D3(BJ) and r²SCAN-D4, by up to 0.35 eV. The relaxed Mo(NtBu) is taken as the triplet in every method. CCSD(T) is unsure, since its triples move it by 0.70 eV for this value. Its own record has more doubts.", "ωB97M-V": 2.72, "PBE0-D3(BJ)": 2.62, "r²SCAN-D4": 2.54, "B2GP-PLYP-D3(BJ)": 3.16, "CCSD(T)": 3.05}, {"member": "e⁻ + Mo(NtBu)(NH2) → Mo(NH2)⁻ + NtBu", "note": "ωB97M-V is 0.36 eV from CCSD(T) for this value, so the main value is unsure.", "ωB97M-V": 3.94, "PBE0-D3(BJ)": 4.12, "r²SCAN-D4": 4.17, "B2GP-PLYP-D3(BJ)": 4.5, "CCSD(T)": 4.3}, {"member": "e⁻ + Mo(NtBu)(NH2)2 → Mo(NH2)2⁻ + NtBu", "note": "The methods disagree on the spin of Mo(NtBu)(NH2)2: the triplet is lower in PBE0-D3(BJ) and r²SCAN-D4, by up to 0.17 eV. The relaxed Mo(NtBu)(NH2)2 is taken as the singlet in every method. In the reference determinant of B2GP-PLYP-D3(BJ), Mo(NH2)2⁻ is a mixture of spins (⟨S²⟩ is 4.19, against 3.75 for a pure quartet), which makes B2GP-PLYP-D3(BJ) less sure.", "ωB97M-V": 3.91, "PBE0-D3(BJ)": 3.9, "r²SCAN-D4": 4.04, "B2GP-PLYP-D3(BJ)": 4.57}], "agreement": {"margin": 0.05, "all methods": {"on_each_member's_sign": {"agree": 3, "disagree": 0}, "on_each_pair's_order": {"agree": 2, "disagree": 1}}, "PBE0-D3(BJ) against ωB97M-V": {"on_each_member's_sign": {"agree": 3, "disagree": 0}, "on_each_pair's_order": {"agree": 2, "disagree": 0, "too_close_to_tell": 1}, "mean_difference": 0.0233, "mean_absolute_difference_as_percent_of_the_mean_size": 2.7, "mean_absolute_difference_in_changes_between_members_as_percent_of_their_mean_size": 23.0}, "r²SCAN-D4 against ωB97M-V": {"on_each_member's_sign": {"agree": 3, "disagree": 0}, "on_each_pair's_order": {"agree": 2, "disagree": 0, "too_close_to_tell": 1}, "mean_difference": 0.06, "mean_absolute_difference_as_percent_of_the_mean_size": 5.1, "mean_absolute_difference_in_changes_between_members_as_percent_of_their_mean_size": 33.6}, "B2GP-PLYP-D3(BJ) against ωB97M-V": {"on_each_member's_sign": {"agree": 3, "disagree": 0}, "on_each_pair's_order": {"agree": 2, "disagree": 0, "too_close_to_tell": 1}, "mean_difference": 0.553, "mean_absolute_difference_as_percent_of_the_mean_size": 15.7, "mean_absolute_difference_in_changes_between_members_as_percent_of_their_mean_size": 18.0}, "CCSD(T) against ωB97M-V": {"on_each_member's_sign": {"agree": 2, "disagree": 0}, "on_each_pair's_order": {"agree": 1, "disagree": 0}, "mean_difference": 0.345, "mean_absolute_difference_as_percent_of_the_mean_size": 10.4, "mean_absolute_difference_in_changes_between_members_as_percent_of_their_mean_size": 2.5}}}]}